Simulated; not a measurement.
{"formula": "Sc5HfPt6", "space_group": "Immm", "property": "orbital make-up of the electronic states", "method": {"name": "r²SCAN, with Löwdin's projections of the states", "program": "our DFT code", "known_error": "In our tests on 61 crystals, our DFT code and VASP agreed within 0.05 eV on a centre and 1 point on a share nine times in ten, but another choice of orbitals often changes a share by 10 to 60% of itself, and typically moves a centre by 0.1 eV, or by 0.3 for an early metal's d and 0.7 for a metal's p."}, "notes": ["Our DFT code projects the states on free atoms' orbitals, made orthogonal by Löwdin's method, and our own script averages over energy, so counts and shares are approximate.", "A shell's centre is the mean energy of the middle 80% of its filled states, over all its element's atoms, and its marks are the means around their 10% and 90% points. Its count includes its share of the bonds, so a formally empty shell has one too.", "Energies are from the Fermi level, and states are counted down to −12 eV, or −17 for Sc 3d and Hf 5d. A shell may have gaps between its marks, so its centre is a mean and needn't be a level. Weight in a distant band can pull a mark far out, and the centre too.", "Densities of states are of both spins, and are converged to about 5%, except beside narrow peaks and in dips. Those at the Fermi level are averaged over about 0.1 eV, so beside a steep edge they take in its tail.", "The rest of the states lies in shells that aren't named, such as most elements' outer s, or in no orbital, as between the atoms. Most metals' empty p shells aren't projected on, so their neighbours' counts and shares take in part of that weight.", "The d shell of Sc is wide enough to take in part of the neighbours' states, so its weight in the filled states and at the Fermi level can be too high.", "These states are calculated without spin–orbit coupling, which would split Hf 5d and Pt 5d."], "values": {"filled_shells": {"Sc 3d": {"electrons_per_atom": 1.8, "centre_eV": -3.07, "lower_mark_eV": -5.4, "upper_mark_eV": -0.4}, "Hf 5d": {"electrons_per_atom": 3.0, "centre_eV": -3.68, "lower_mark_eV": -5.7, "upper_mark_eV": -0.6}, "Pt 5d": {"electrons_per_atom": 9.0, "centre_eV": -3.91, "lower_mark_eV": -5.2, "upper_mark_eV": -2.3}}, "states_at_the_fermi_level_per_eV_per_atom": 0.65, "mean_states_per_eV_per_atom_in_ranges_from_the_fermi_level": {"−1.5 to 0 eV": 0.45, "−0.3 to 0 eV": 0.52, "0 to 0.3 eV": 0.71, "0 to 1.5 eV": 1.09}, "shares_at_the_fermi_level_percent": {"Sc 3d": 42, "Pt 5d": 21, "Hf 5d": 9, "the rest": 28}, "states_at_the_fermi_level_per_eV_per_atom_of_its_element": {"Sc 3d": 0.65, "Hf 5d": 0.68, "Pt 5d": 0.28}}, "structure": {"cell": {"a": 4.644, "b": 6.625, "c": 13.955}, "sites": [["Sc", "2a", 0, 0, 0], ["Sc", "4i", 0, 0, 0.3293], ["Sc", "4j", 0.5, 0, 0.166], ["Hf", "2d", 0.5, 0, 0.5], ["Pt", "4h", 0, 0.2379, 0.5], ["Pt", "8l", 0, 0.2534, 0.1617]], "relaxed_in": "r²SCAN", "starting_structure": "a calculated one from the Alexandria database"}, "ground_state": {"method": "r²SCAN", "program": "our DFT code", "energy_above_hull_meV_per_atom": 42, "magnetic_order": "none"}, "notes_on_the_results": {"notes": ["Within 1.5 eV of the Fermi level the density of states, per eV and atom and averaged over about 0.1 eV, is highest (1.61) at +1.45 eV. Within 1.5 eV of the Fermi level it is lowest (0.33) at the lower end of that range."]}, "run_times": {"this_property": ["Our DFT code, r²SCAN single point with density of states (12 atoms, 8×8×8 k-mesh, 15×15×15 k-mesh for the density of states): 75 s on 16 vCPUs (AMD EPYC)."]}}